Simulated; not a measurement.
{"formula": "GeP2S6", "space_group": "R3", "property": "Seebeck coefficient against doping and temperature", "of": {"carriers": "holes"}, "method": {"name": "Boltzmann equation at a constant relaxation time, on r²SCAN's bands with spin–orbit coupling and without rVV10", "program": "The DFT code and BoltzTraP2 26.3.1", "known_error": "In our only tests with gaps over 1 eV in r²SCAN, on three oxides and TiCoSb, whose gaps reach 2.2 eV, it fell short of all 14 measured coefficients, typically by a third."}, "notes": ["BoltzTraP2 interpolated the bands from 243 k-points that symmetry leaves distinct, and misses further points near the edges by about 1 meV.", "Each mass is that of one parabolic band with as many holes and the same conductivity or Seebeck coefficient. Those are of the holes alone, and count the undoped crystal's own among them.", "The values without an axis are for grains of all orientations side by side.", "While one sign of carrier conducts, the coefficient depends on how the relaxation time changes with energy, and not on its length. The second set of values has scattering in proportion to the density of states, which in doped crystals missed measurements by more, nearly always falling short, and sometimes had the wrong sign.", "Doping only moves the Fermi level in the static crystal's bands, which is crude at 10²¹ per cm³. Phonon drag and polarons are left out, and whether the crystal can be so doped or so heated isn't calculated.", "The remaining notes are on the crystal's structure and ground state.", "The gap in r²SCAN+rVV10 is typically 20 to 30% too narrow, by our tests."], "caution": "Some of these results are doubtful; see the notes after them.", "values": {"net_doping_per_cm3": [1e+18, 1e+19, 1e+20, 1e+21], "seebeck_coefficient_microvolt_per_K": {"300 K": [733, 535, 338, 149], "600 K": [795, 597, 398, 201], "900 K": [570, 620, 426, 226]}, "seebeck_coefficient_with_scattering_by_density_of_states_microvolt_per_K": {"300 K": [693, 495, 300, 126], "600 K": [771, 574, 376, 182], "900 K": [-270, 570, 413, 217]}, "seebeck_coefficient_by_axis_microvolt_per_K": {"a": {"300 K": [732, 534, 337, 149], "600 K": [797, 598, 400, 203], "900 K": [596, 623, 428, 229]}, "c": {"300 K": [746, 548, 348, 142], "600 K": [778, 580, 381, 177], "900 K": [322, 590, 399, 196]}}, "conductivity_over_relaxation_time_1e18_per_ohm_m_s": {"300 K": [0.015, 0.15, 1.5, 14], "600 K": [0.013, 0.13, 1.3, 13], "900 K": [0.015, 0.11, 1.1, 11]}, "conductivity_over_relaxation_time_by_axis_1e18_per_ohm_m_s": {"a": {"300 K": [0.02, 0.2, 2.0, 19], "600 K": [0.018, 0.18, 1.8, 17], "900 K": [0.02, 0.16, 1.6, 15]}, "c": {"300 K": [0.0042, 0.042, 0.42, 4.4], "600 K": [0.0036, 0.036, 0.36, 3.4], "900 K": [0.0043, 0.028, 0.28, 2.6]}}, "undoped_seebeck_coefficient_microvolt_per_K": {"600 K": -347, "900 K": -148}, "undoped_seebeck_coefficient_with_scattering_by_density_of_states_microvolt_per_K": {"600 K": -934, "900 K": -591}, "undoped_seebeck_coefficient_by_axis_microvolt_per_K": {"a": {"600 K": -278, "900 K": -97}, "c": {"600 K": -682, "900 K": -441}}, "undoped_conductivity_over_relaxation_time_1e18_per_ohm_m_s": {"600 K": 0.00013, "900 K": 0.011}, "undoped_conductivity_over_relaxation_time_by_axis_1e18_per_ohm_m_s": {"a": {"600 K": 0.00016, "900 K": 0.013}, "c": {"600 K": 6.7e-05, "900 K": 0.0047}}, "undoped_carriers_of_each_sign_per_cm3": {"600 K": 3200000000000000.0, "900 K": 3.6e+17}, "fermi_level_below_the_valence_band_top_eV": {"300 K": [-0.16, -0.1, -0.04, 0.04], "600 K": [-0.37, -0.25, -0.13, 0.01], "900 K": [-0.59, -0.42, -0.24, -0.04]}, "conductivity_mass_in_electron_masses": {"300 K": [1.9, 1.9, 1.9, 2.0], "600 K": [2.1, 2.1, 2.1, 2.2], "900 K": [2.5, 2.5, 2.5, 2.6]}, "seebeck_mass_in_electron_masses": {"300 K": [6.4, 6.4, 6.4, 6.0], "600 K": [5.2, 5.2, 5.1, 4.8], "900 K": [4.3, 4.3, 4.2, 4.0]}, "highest_power_factor_over_relaxation_time_1e10_W_per_m_K2_s": {"300 K": 32, "600 K": 51, "900 K": 56}, "doping_at_that_power_factor_per_cm3": {"300 K": 9e+20, "600 K": 1e+21, "900 K": 1e+21}, "seebeck_coefficient_at_that_power_factor_microvolt_per_K": {"300 K": 161, "600 K": 201, "900 K": 226}, "gap_of_these_bands_eV": 1.18}, "structure": {"cell": {"a": 5.881, "c": 19.144}, "sites": [["Ge", "3a", 0, 0, 0], ["P", "3a", 0, 0, 0.2755], ["P", "3a", 0, 0, 0.39], ["S", "9b", 0.0113, 0.3548, 0.7497], ["S", "9b", 0.0129, 0.6565, 0.5833]], "relaxed_in": "r²SCAN+rVV10", "starting_structure": "a calculated one from the Alexandria database"}, "ground_state": {"method": "r²SCAN+rVV10", "program": "dft", "energy_above_hull_meV_per_atom": 14, "magnetic_order": "none"}, "notes_on_the_results": {"notes": ["The undoped crystal's own electrons and holes change the coefficient by 10 μV/K or more up to 10¹⁸ per cm³ at 900 K, and the second set's often at heavier doping and lower temperature too. Those values hang on the gap, and on giving electrons and holes the same relaxation time. r²SCAN usually makes a gap too narrow. HSE06 gives these bands a gap of 1.79 eV.", "The bands have a gap of 1.18 eV, against a gap of 1.18 eV without spin–orbit coupling.", "Within 0.3 eV of their top, the valence bands have maxima at a point near k = (0.69, −0.36, 0.1) (2 valleys) and at a point near k = (0.33, 0.35, 0.15) (2 valleys, 0.05 eV lower). Here k is in the reciprocal axes of the conventional cell. Valleys with a barrier of under 15 meV between them count as one.", "The undoped values hang on the gap, and the coefficient above all on the assumption that electrons and holes have the same relaxation time. At 600 K they hold only for a perfect crystal, since a real one's defects can outnumber so few carriers. At 600 K the coefficient can be tens of μV/K off, since the sums count no state over 18 kT from the Fermi level. At 300 K the gap is too wide for the sums to give them.", "The highest power factor is sought among the dopings of 10¹⁷ to 10²¹ per cm³ that give the coefficient the carriers' own sign, and leave the Fermi level within 0.5 eV of the gap. At 600 and 900 K it is still rising at one of those limits."]}, "run_times": {"this_property": ["r²SCAN single point, 2 runs (9 atoms): 12 s (4×4×4 k-mesh) and 23 s (200 k-points) on 4 vCPUs (AMD EPYC).", "r²SCAN single point with band energies, 4 runs (9 atoms, 4×4×4 k-mesh): from 10 s (bands at 15 k-points) to 17 s (bands at 69 k-points) on 4 vCPUs (AMD EPYC), summing to 54 s.", "r²SCAN+SOC single point with band energies, 3 runs (9 atoms, 4×4×4 k-mesh): from 19 s (bands at 36 k-points) to 85 s (bands at 147 k-points) on 16 vCPUs (Intel Xeon), summing to 2.1 min.", "BoltzTraP2, band interpolation and Boltzmann transport (9 atoms, 12 bands, 243 irreducible k-points): 4 s on 4 vCPUs (AMD EPYC).", "BoltzTraP2, band interpolation and search for valleys (9 atoms, 12 bands, 243 irreducible k-points): 3 s on 4 vCPUs (AMD EPYC).", "Together these used 41 vCPU-minutes."]}}